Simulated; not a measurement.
{"formula": "RhAsCl2", "space_group": "P3m1", "property": "one free layer's structure and bands, and the energy to peel it off the crystal", "method": {"name": "r²SCAN+rVV10, with HSE06 for the gap that is marked so", "program": "dft", "known_error": "In our tests its exfoliation energies lay within the wide scatter of measurements for three crystals and 35% under the one measurement for a fourth, the gaps of 11 monolayers were on average a fifth narrower than tunnelling spectra give on a substrate (which itself narrows them), and the ionisation energies of three dichalcogenides were within 0.15 eV of the usual values on a substrate, so that with the narrow gaps their affinities came out 0.4 to 0.6 eV too large, while wide-gap BN's ionisation energy was 1.5 eV too small. Those tests were all without HSE06."}, "notes": ["A layer's two faces differ, and the crystal's layers all point one way, so the free layer's energy includes that of the field across it, which the crystal lacks.", "The layer is polar, so its ionisation energies and affinities are for its lower face and then its upper one, by the heights in its structure.", "The layer's values leave out spin–orbit coupling.", "The shortest contact between the crystal's layers is Cl–Cl.", "The layer was relaxed with about 14 Å of vacuum between its images, keeping its symmetry, and wasn't tested for distortions or unstable vibrations. Its cell is converged to about 0.3% by its stress, with any steps made between relaxations in fixed cells.", "The space group and the ground state are the bulk crystal's, as are the sizes of the errors in the later notes, though their warnings about the method hold for the layer too.", "The remaining notes are on the crystal's structure and ground state.", "In our tests on compounds of Rh, Ir, Pd, Pt or Au with oxygen or a halogen, the gap in r²SCAN+rVV10 was typically 30 to 50% narrower than HSE06's, which may itself be too wide."], "caution": "Some of these results are doubtful; see the notes after them.", "values": {"exfoliation_energy_meV_per_Å2": 15.6, "exfoliation_energy_meV_per_atom": 44, "layer_band_gap_eV": 1.9, "layer_gap_is_direct": false, "layer_least_direct_gap_eV": 2.16, "layer_valence_top_at": "a point 0.6 of the way from Γ to M", "layer_conduction_bottom_at": "K", "layer_band_gap_hse06_eV": 2.77, "layer_ionisation_energy_eV": [7.19, 6.89], "layer_electron_affinity_eV": [5.3, 4.99], "layer_step_in_vacuum_level_eV": 0.31, "layer_magnetic_order": "none", "layer_thickness_between_outermost_nuclei_Å": 4.75, "layer_strain_when_freed_percent": 0.0, "layer_spacing_in_the_crystal_Å": 7.64, "shortest_contact_between_layers_Å": 3.56}, "structure": {"free_layer": {"layer_group_in_its_standard_setting": "p3m1", "cell": {"a": 3.598, "b": 3.598, "gamma": 120.0}, "columns": ["element", "x", "y", "height_Å"], "atoms": [["Rh", 0.3333, 0.6667, -0.867], ["As", 0.0, 0.0, 0.229], ["Cl", 0.6667, 0.3333, -2.376], ["Cl", 0.0, 0.0, 2.376]], "relaxed_in": "r²SCAN+rVV10"}, "bulk_crystal": {"cell": {"a": 3.598, "c": 7.644}, "sites": [["Rh", "1a", 0, 0, 0], ["As", "1b", "1/3", "2/3", 0.1436], ["Cl", "1b", "1/3", "2/3", 0.4242], ["Cl", "1c", "2/3", "1/3", 0.8023]], "relaxed_in": "r²SCAN+rVV10", "starting_structure": "a calculated one from the Alexandria database"}}, "ground_state": {"method": "r²SCAN+rVV10", "program": "dft", "energy_above_hull_meV_per_atom": 1, "magnetic_order": "none"}, "notes_on_the_results": {"notes": ["Where the edges lie is less sure than the gap, since other valleys may come close.", "In HSE06, by the DFT code, at the same positions and without spin–orbit coupling or a dipole correction, the layer's gap is 2.77 eV, indirect by 0.37 eV. The crystal's gap in HSE06 is 2.46 eV."]}, "run_times": {"this_property": ["r²SCAN+rVV10 single point, 6 runs (4 atoms): from 4 s (49 k-points, cell with vacuum) to 7 s (196 k-points) on 4 vCPUs, summing to 30 s.", "r²SCAN+rVV10 relaxation in a fixed cell, 2 runs (4 atoms, 49 k-points, cell with vacuum, 5 steps): 6 to 11 s each on 4 vCPUs.", "r²SCAN+rVV10 single point with band energies, 3 runs (4 atoms, 49 k-points, cell with vacuum): from 6 s (bands at 38 k-points) to 7 s (bands at 22 k-points) on 4 vCPUs (AMD EPYC), summing to 20 s.", "HSE06 single point with band energies, 2 runs (4 atoms): 10 s (144 k-points, bands at 4 k-points) and 37 s (98 k-points, bands at 5 k-points, cell with vacuum) on 16 vCPUs (AMD EPYC).", "Together these used 17 vCPU-minutes."]}}